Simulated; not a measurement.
{"formula": "InAsSe3", "space_group": "C2/m", "property": "point defect", "of": {"defect": "Sn on In's site"}, "method": {"name": "HSE06 supercell at one k-point, with the atoms held where r²SCAN+rVV10 left them after a search in PBEsol, and corrected for its size", "program": "VASP 6.6.1, with our DFT code for the band gap and the permittivities, and pydefect 0.10.1 for the correction"}, "notes": ["Charges from +1 to −1 were calculated, in a supercell of 50 atoms whose images lie 10.6 Å apart. There, at one mean-value k-point, away from Γ, VASP relaxed eleven defect structures with PBEsol, and then, with r²SCAN+rVV10, the best at each charge that the defect held. A relaxation stops, often at its first step in the second functional, once it is predicted to gain under 4 meV more in the first or 8 meV in the second, and that gain is counted. One that runs out of steps may have up to 50 meV left. The size correction (after Kumagai and Oba) uses a static permittivity of 5.8 to 12.4 by axis, from our DFT code's perturbation theory with r²SCAN. That functional gives this crystal a direct gap of only 0.45 eV, so the permittivity is a rough one, from a coarse k-mesh that avoids the points of high symmetry.", "Only the nearest neighbours are listed, so longer bonds may be left out.", "A shallow level's depth isn't the hybrid's own, since the model takes its mass and permittivity from the study in r²SCAN."], "caution": "The crystal's structure or ground state is in some doubt; see the notes after the results.", "structure": {"cell": {"a": 16.908, "b": 3.679, "c": 10.614, "beta": 117.26}, "sites": [["In", "4i", 0.1568, 0, 0.3894], ["As", "4i", 0.441, 0, 0.2337], ["Se", "4i", 0.1451, 0, 0.9233], ["Se", "4i", 0.3182, 0, 0.4097], ["Se", "4i", 0.4313, 0, 0.8148]], "relaxed_in": "r²SCAN+rVV10", "starting_structure": "a calculated one from the Alexandria database"}, "values": {"host_band_gap_eV": 0.88, "stable_charges": [1, 0], "transition_levels": [{"charges": "+1/0", "above_valence_band_eV": 0.83, "below_conduction_band_eV": 0.05, "kind": "shallow donor"}]}, "ground_state": {"method": "r²SCAN+rVV10", "program": "our DFT code", "energy_above_hull_meV_per_atom": 102, "magnetic_order": "none"}, "notes_on_the_results": {"notes": ["VASP then ran HSE06 on four of the defect's structures and on the perfect cell, with the atoms held. Those are the states that were stable in r²SCAN or might become so, and the hybrid hasn't tested any other charge. The valence-band top is the perfect cell's highest level, moved by r²SCAN's step from its k-point to the true top, and the gap of 0.9 eV is HSE06's by our DFT code.", "As the Fermi level rises through the gap, the defect's charge goes from +1 to 0. (+1/0) is shallow: no deeper state of its electron was found, and a hydrogen-like model with a calculated band mass of 0.29 free-electron masses binds it by roughly 0.046 eV. No negative state was found to be stable in the gap (though the crossing (+1/−1) lies only 0.03 eV inside the conduction band).", "Counting from the valence-band top, the study from r²SCAN+rVV10's energies, in the same gap, has (+1/0) at 0.77 eV; (0/−1) at 0.77 eV. That study's energy at a charge of 0 isn't plain r²SCAN's, whose self-interaction tends to spread a carrier. The trapped electron's energy is taken from its orbital, as calculated in the same structure without that carrier. Not all of that study's levels are settled.", "At a charge of +1, it has 5 Se at 2.55 to 2.68 Å, where In had 5 Se at 2.64 to 2.71 Å.", "The remaining notes are on the crystal's structure and ground state.", "In r²SCAN+rVV10, a gap as narrow as this crystal's is often half the real one, or less."], "on_the_method": {"known_error": "Twenty donors' levels were 0.13 eV from measured ones on average, but the eight deeper than 0.1 eV were 0.3 off and the worst 1.2."}}, "run_times": {"this_property": ["Our DFT code, r²SCAN single point, 2 runs (10 atoms): 11 s (36 k-points) and 21 s (144 k-points) on 4 vCPUs (AMD EPYC).", "Our DFT code, r²SCAN single point with band energies, 2 runs (10 atoms, 81 k-points): 9 s (bands at 52 k-points) and 15 s (bands at 132 k-points) on 16 vCPUs (AMD EPYC).", "Our DFT code, r²SCAN single point with band energies, 3 runs (10 atoms, 81 k-points, bands at 10 k-points): 13 to 17 s each on 4 vCPUs (AMD EPYC), summing to 44 s.", "Our DFT code, HSE06 single point with band energies (10 atoms, 81 k-points, bands at 8 k-points): 4.2 min on 16 vCPUs (AMD EPYC).", "Our DFT code, r²SCAN single point with band energies (10 atoms, 81 k-points, bands at 4 k-points): 19 s on 4 vCPUs (Intel Xeon).", "Our DFT code, r²SCAN DFPT permittivity and Born charges with their ground state (10 atoms, 36 k-points): 2.7 min on 16 vCPUs (AMD EPYC).", "Our DFT code, r²SCAN DFPT Γ-point phonons with their ground state (10 atoms, 36 k-points): 16 min on 16 vCPUs (Intel Xeon).", "pydefect, finite-size charge corrections, 15 runs: 2 to 4 s each on 4 vCPUs (AMD EPYC), summing to 45 s.", "Its runs, timed or not, include those on the perfect crystal, and the semilocal search for the defect's structures."]}}